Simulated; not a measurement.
{"formula": "K2PtCl6", "space_group": "Fm-3m", "property": "dielectric response", "method": {"name": "r²SCAN perturbation theory for the field, and r²SCAN+rVV10 finite displacements for the vibrations, at 0 K", "program": "dft", "known_error": "In our tests against measurements, in r²SCAN, electronic permittivities under 5, in transition metals' compounds, were typically 10% off (4 crystals), and static ones under 20 were 4% off (85, mostly measured at room temperature)."}, "notes": ["The indices and the reflectance, at normal incidence, hold well below the gap and above the vibrations, and the polarisability is by Clausius and Mossotti's relation.", "Tensors have x along a and y in the plane of a and b, and a Born tensor is that of the atom at its site's listed position, with a row for each direction of the field.", "The listed frequencies are harmonic, at Γ and transverse, with each degenerate set given once, and a negative one is imaginary. Stability away from Γ wasn't calculated.", "The values leave out spin–orbit coupling.", "The remaining notes are on the crystal's structure and ground state.", "In our tests on compounds of Rh, Ir, Pd, Pt or Au with oxygen or a halogen, the gap in r²SCAN+rVV10 was typically 30 to 50% narrower than HSE06's, which may itself be too wide.", "With spin–orbit coupling a gap in r²SCAN+rVV10 is usually too narrow, so it needn't be nearer the real one than the gap without."], "caution": "Some of these results are doubtful; see the notes after them.", "structure": {"cell": {"a": 9.661}, "sites": [["K", "8c", 0.25, 0.25, 0.25], ["Pt", "4a", 0, 0, 0], ["Cl", "24e", 0.2407, 0, 0]], "relaxed_in": "r²SCAN+rVV10", "starting_structure": "a measured one from the Crystallography Open Database"}, "values": {"static_permittivity": 6.61, "electronic_permittivity": 3.32, "ionic_permittivity": 3.29, "refractive_index": 1.82, "principal_refractive_indices": [1.822, 1.822, 1.822], "birefringence": 0.0, "reflectance_below_the_gap": 0.085, "electronic_polarisability_Å3_per_formula_unit": 23.5, "static_permittivity_tensor": [[6.61, 0, 0], [0, 6.61, 0], [0, 0, 6.61]], "electronic_permittivity_tensor": [[3.32, 0, 0], [0, 3.32, 0], [0, 0, 3.32]], "born_charges_e": [{"site": "K", "mean": 1.23}, {"site": "Pt", "mean": 1.46}, {"site": "Cl", "mean": -0.65, "tensor": [[-1.39, 0, 0], [0, -0.29, 0], [0, 0, -0.29]]}], "infrared_active_frequencies_cm-1": [80, 184, 337], "permittivity_that_each_adds": [3.05, 0.02, 0.22], "other_optical_frequencies_cm-1": [-15, 81, 144, 169, 320, 353], "highest_polar_longitudinal_frequency_cm-1": 349}, "measured": ["The measured highest zone-centre phonon that isn't an LO mode is 346 cm⁻¹, by vibrational spectroscopy (Parker et al., Inorganic Chemistry, 2022).", "The measured refractive index is 1.823, in white light, by immersion in oils, on a powder (Swanson et al., NBS Circular 539, 1955).", "A measured frequency includes anharmonicity, which a harmonic one leaves out, and a mode that the measurement doesn't see can lie higher.", "An index that is measured with visible or near-infrared light lies above its long-wavelength limit, and the more so the nearer the light is to the gap.", "Measured: highest zone-centre phonon 346 cm⁻¹ (cubic, powder, Raman and INS).", "Measured: refractive index 1.825 (at 589 nm, approximate).", "Measured: refractive index 1.825 (at 589 nm).", "Measured: refractive index 1.827 (at 577 nm, 298 K)."], "ground_state": {"method": "r²SCAN+rVV10", "program": "dft", "energy_above_hull_meV_per_atom": 0, "magnetic_order": "none"}, "notes_on_the_results": {"notes": ["Of the 3.29 that the ions add to the mean permittivity, 3.05 comes from the vibration at 80 cm⁻¹ (kinetic energy 83% K and 11% Pt).", "The lowest optical vibration's kinetic energy is 100% Cl, and the highest one's 100% Cl.", "The lowest frequency is too near zero to tell whether the crystal would distort, since for such a vibration a real one under 21 cm⁻¹ can't be told from an imaginary one.", "The structure's symmetry forbids piezoelectricity.", "The remaining notes are on the crystal's structure and ground state.", "An estimate puts this formula's other structure higher. It rests on a stored DFT result in the DFT code's r²SCAN, shifted by a fit to the scale of the DFT code's r²SCAN+rVV10. Only the shift depends on a structure that a learned potential relaxed."]}, "run_times": {"this_property": ["r²SCAN+rVV10 finite-difference Γ-point phonons with their ground state (9 atoms, 4×4×4 k-mesh): 16 s on 16 vCPUs (AMD EPYC).", "r²SCAN DFPT permittivity and Born charges with their ground state (9 atoms, 4×4×4 k-mesh, further k-points of its own for the field's response): 17 s on 4 vCPUs (AMD EPYC).", "Together these used 5.4 vCPU-minutes."]}}